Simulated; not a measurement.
{"formula": "LaPd4Pt2", "space_group": "I4/mmm", "property": "relaxed structure and formation energy", "method": {"name": "r²SCAN", "program": "dft", "known_error": "On alloys and other crystals with few anions or none in our tests, it missed measured formation enthalpies by 0.05 eV per atom and volumes by 1.5% on average. Its competing phases and elements may have used any of our builds. Put on one zero, their energies agreed within 0.13 meV per atom in nine of ten, but about one magnetic run in fifty ended in another state."}, "notes": ["A learned potential took the relaxation's first steps, and DFT finished it. No distortion of lower symmetry was looked for, except any that an order of spins or orbitals brings, so the crystal may be unstable against one.", "The values with spin–orbit coupling rest on a further run, with no atom moved. All the others leave it out.", "The hull is built from a list of measured and predicted phases of these elements, in the same method. Most of those were relaxed by a learned potential and then loosely by DFT, which in a few left the potential's cell as it was.", "In our tests the cohesive energies of 22 transition metals missed by 0.4 eV per atom on average, and a compound carries its elements' errors in proportion.", "The states at the Fermi level are averaged over about 0.1 eV.", "The formation energy is relative to double hcp La, fcc Pd (ferromagnetic in r²SCAN, unlike the real metal; the moments lower that metal by about 10 meV per Pd atom) and fcc Pt.", "Our list of phases has no other structure of this formula, so none was compared."], "structure": {"cell": {"a": 6.76, "c": 5.364}, "sites": [["La", "2a", 0, 0, 0], ["Pd", "8h", 0.2953, 0.2953, 0], ["Pt", "4d", 0, 0.5, 0.25]], "relaxed_in": "r²SCAN", "before_relaxation": {"source": "a calculated one from the Alexandria database", "space_group": "I4/mmm", "cell": {"a": 6.819, "c": 5.392}, "sites": [["La", "2a", 0, 0, 0], ["Pd", "8h", 0.2953, 0.2953, 0], ["Pt", "4d", 0, 0.5, 0.25]]}}, "values": {"formation_energy_eV_per_atom": -0.585, "energy_above_hull_meV_per_atom": 28, "cohesive_energy_eV_per_atom": 5.11, "band_gap_eV": 0.0, "states_at_fermi_level_per_eV_per_atom": 0.67, "unenhanced_sommerfeld_coefficient_mJ_per_K2_per_mol_of_atoms": 1.58, "density_g_per_cm3": 12.94, "volume_Å3_per_atom": 17.51, "magnetic_order": "none", "formation_energy_with_spin_orbit_eV_per_atom": -0.582, "band_gap_with_spin_orbit_eV": 0.0, "states_at_fermi_level_with_spin_orbit_per_eV_per_atom": 0.68, "dimensions_of_bonding": 3, "is_polar": false, "nearest_neighbours_Å": {"Pt–Pt": 2.68, "Pd–Pd": 2.77, "La–Pd": 2.82}, "neighbours": {"La": "12 Pd (4 at 2.82 and 8 at 3.32 Å)", "Pd": "4 Pd (2 at 2.77 and 2 at 2.82 Å), 4 Pt at 2.77 Å and 3 La (1 at 2.82 and 2 at 3.32 Å)", "Pt": "2 Pt at 2.68 Å and 8 Pd at 2.77 Å"}, "shortest_distances_of_other_pairs_Å": {"La–Pt": 3.64}, "lowest_mixture_of_other_formulas": [{"formula": "LaPd4Pt", "space_group": "Cmmm", "share_of_atoms": 0.429, "formation_energy_eV_per_atom": -0.656, "structure_is_by_analogy": true}, {"formula": "LaPd2Pt3", "space_group": "P6/mmm", "share_of_atoms": 0.429, "formation_energy_eV_per_atom": -0.776, "structure_is_from": "OQMD"}, {"formula": "Pd", "share_of_atoms": 0.143}], "energy_above_that_mixture_meV_per_atom": 28}, "notes_on_the_results": {"notes": ["The relaxed crystal is itself among the listed phases, one from Alexandria.", "No lower state came from starting with parallel or opposed spins."]}, "run_times": {"relaxation_and_ground_state": ["The learned potential PET-MAD, first guess at the structure, which DFT may not use (7 atoms): 13 s on 4 vCPUs (AMD EPYC).", "r²SCAN single point, 10 runs: from 6 s (7 atoms, 256 k-points, spin-polarised, light settings) to 28 s (14 atoms, 128 k-points, spin-polarised, light settings) on 4 vCPUs (AMD EPYC), summing to 2.1 min.", "r²SCAN single point (14 atoms, 128 k-points, spin-polarised, light settings): 13 s on 16 vCPUs (AMD EPYC).", "r²SCAN relaxation (7 atoms, 7×7×7 k-mesh, 6 steps): 17 s on 4 vCPUs (AMD EPYC).", "r²SCAN single point with band energies (7 atoms, 320 k-points, bands at 163 k-points): 19 s on 4 vCPUs (AMD EPYC).", "r²SCAN single point with density of states (7 atoms, 6×6×6 k-mesh, 12×12×12 k-mesh for the density of states): 16 s on 4 vCPUs (AMD EPYC).", "r²SCAN+SOC single point with density of states (7 atoms, 6×6×6 k-mesh, 12×12×12 k-mesh for the density of states): 19 s on 16 vCPUs (AMD EPYC).", "Together these used 21 vCPU-minutes."]}}